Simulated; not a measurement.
{"formula": "Ba3BiRu2O9", "space_group": "C2/c", "property": "Bader charges", "method": {"name": "r²SCAN, with Bader's analysis of the density", "program": "our DFT code", "known_error": "In our tests on over 100 crystals, our DFT code's and VASP's mean charges of an element differed by 0.01 e in the median, and by about 0.3 e at most, in perchlorates, where our DFT code's match a calculation with all the electrons."}, "notes": ["Sites are numbered by element in the order of the structure's list, and are given only where an element's atoms differ by 0.05 e or more.", "A Bader charge is not an oxidation state: in a salt it's usually smaller, and in an alloy it also counts how the atoms share the space.", "Our own script averages the atoms' charges, and gives any maximum of the density on a bond between two like atoms of a non-metal or metalloid to those atoms.", "The values leave out spin–orbit coupling.", "The remaining notes are on the crystal's structure and ground state.", "The ground state's band edges weren't searched for again with spin–orbit coupling, so its gap with that may be too wide. The ground state's two gaps alone don't show whether spin–orbit coupling has inverted the bands.", "The magnetic orders were compared without spin–orbit coupling, which is strong on Ru, and can change which is lowest.", "r²SCAN can choose the wrong magnetic order, or give one to a crystal that really has none."], "caution": "The crystal's structure or ground state is in some doubt; see the notes after the results.", "values": {"mean_charges_e": {"Ba": 1.62, "Bi": 2.02, "Ru": 1.92, "O": -1.19}, "charges_of_unlike_sites_e": {"O1": -1.17, "O2": -1.2, "O3": -1.2, "O4": -1.16, "O5": -1.21}, "mean_basin_volumes_Å3": {"Ba": 23.3, "Bi": 15.9, "Ru": 10.0, "O": 13.4}}, "structure": {"cell": {"a": 5.962, "b": 10.307, "c": 14.76, "beta": 90.95}, "sites": [["Ba", "4e", 0, 0.002, 0.25], ["Ba", "8f", 0.0045, 0.334, 0.6016], ["Bi", "4a", 0, 0, 0], ["Ru", "8f", 0.0106, 0.3332, 0.1635], ["O", "4e", 0, 0.4891, 0.25], ["O", "8f", 0.0276, 0.1742, 0.0945], ["O", "8f", 0.2079, 0.4101, 0.4188], ["O", "8f", 0.2323, 0.2569, 0.2572], ["O", "8f", 0.2393, 0.0903, 0.8993]], "relaxed_in": "r²SCAN", "starting_structure": "a measured one from the Crystallography Open Database"}, "ground_state": {"method": "r²SCAN", "program": "our DFT code", "energy_above_hull_meV_per_atom": 6, "magnetic_order": "antiferromagnetic"}, "notes_on_the_results": {"notes": ["The remaining notes are on the crystal's structure and ground state.", "Without a U, the gap in r²SCAN of a compound with moments on an open d shell can be several times too narrow."]}, "run_times": {"this_property": ["Our DFT code, r²SCAN single point with Bader charges (30 atoms, 96 k-points, spin-polarised): 81 s on 16 vCPUs (AMD EPYC)."]}}